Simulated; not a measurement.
{"formula": "Ba2V(BO3)2", "space_group": "C2/m", "property": "refractive index and optical absorption", "method": {"name": "r²SCAN+U by independent particles, moved to HSE06's gap, without excitons, local fields, phonons or spin–orbit coupling", "program": "dft", "known_error": "We have no test on magnets, and in our tests on 54 other crystals with direct gaps over 1.2 eV, it missed the refractive index measured below the gap by 3% on average."}, "notes": ["In a magnet one shift for all transitions is crude, and those within an ion's own shell, which colour many such crystals, are missing.", "The onsets share the error of HSE06's gap. In our tests on seven magnetic oxides of Ti or V, HSE06's gap was 0.9 to 2.2 eV wider than the measured one.", "The remaining notes are on the crystal's structure and ground state.", "In our tests on oxides, the gap in r²SCAN with a U missed measured ones by 0.5 eV on average, and was about as often too wide as too narrow.", "r²SCAN+U can choose the wrong magnetic order, or give one to a crystal that really has none."], "caution": "The crystal's structure or ground state is in some doubt; see the notes after the results.", "values": {"refractive_index_at_long_wavelengths": 1.85, "electronic_permittivity": 3.41, "refractive_index_at_589_nm": 1.87, "refractive_index_at_589_nm_by_polarisation": {"nearly perpendicular to the ab plane": 1.81, "along b": 1.89, "at 7° from a": 1.92}, "birefringence_at_long_wavelengths": 0.096, "birefringence_at_589_nm": 0.104, "abbe_number": 44, "onset_of_direct_absorption_at_1_per_μm_eV": 4.11, "onset_above_band_gap_eV": 0.4, "onset_of_direct_absorption_at_10_per_μm_eV": 7.16, "direct_absorption_at_589_nm_per_μm": 0, "efficiency_of_an_ideal_solar_cell_0.5_μm_thick_by_direct_absorption_percent": 0.0}, "structure": {"cell": {"a": 9.407, "b": 5.352, "c": 6.343, "beta": 118.47}, "sites": [["Ba", "4i", 0.2168, 0, 0.6785], ["V", "2a", 0, 0, 0], ["B", "4i", 0.4232, 0, 0.2323], ["O", "4i", 0.2654, 0, 0.1912], ["O", "8j", 0.0033, 0.2767, 0.2511]], "relaxed_in": "r²SCAN+U (U = 1 eV on V)", "starting_structure": "a calculated one from the Open Quantum Materials Database"}, "ground_state": {"method": "r²SCAN+U", "program": "dft", "energy_above_hull_meV_per_atom": 0, "magnetic_order": "antiferromagnetic"}, "notes_on_the_results": {"notes": ["Every transition is moved up by 0.84 eV, which makes the least direct gap 3.83 eV, as in HSE06. The band gap in HSE06 is 3.72 eV, and without phonons nothing is absorbed between the two.", "The transition across r²SCAN+U's least direct gap is weak: its Kane energy 2|p|²/m is 0.01 eV, as a mean over polarisations. No transition at that point up to 3.0 eV higher has a mean Kane energy of 1 eV.", "Some polarisation reaches 1 per μm at 4.04 eV, and at 4.23 eV all of them do, a spread of 0.20 eV. The first polarisation lies at 14° from c and the last at 6° from b, 87° apart.", "Up to 11 eV, the mean ε₂, smoothed, has peaks of 0.38 at 4.7 eV and 4.5 at 8.8 eV.", "The remaining notes are on the crystal's structure and ground state.", "The lowest calculated mixture of competing phases rests on the fitted energy of V, with which that metal's compounds are usually off by 0.1 eV for each of its atoms, and seldom by over 0.3. Alloys and other metal-rich compounds of V are left out in r²SCAN+U, and one of them might lower the mixture."]}, "run_times": {"this_property": ["HSE06 single point with band energies (22 atoms, 32 k-points, bands at 8 k-points, spin-polarised): 81 s on 16 vCPUs (AMD EPYC).", "r²SCAN+U single point with independent-particle optics, 2 runs (22 atoms, 144 k-points, spin-polarised): 42 s (1 k-point for the optics, 64 empty bands) and 51 min (93 empty bands) on 16 vCPUs (AMD EPYC).", "Together these used 14 vCPU-hours."]}}